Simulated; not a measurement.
{"formula": "Y2ScRhGa3Ge2", "space_group": "Amm2", "property": "plasma frequency and Fermi velocity", "method": {"name": "r²SCAN", "program": "The DFT code and BoltzTraP2 26.3.1", "known_error": "In our tests on 28 metals, its plasma frequencies missed the measured ones by 13% in the median and were mostly too high, most of all in the magnets Fe and FeSn, at 1.7 and 2.6 times the measured."}, "notes": ["BoltzTraP2 interpolated the bands from 217 irreducible k-points. The sums over the Fermi surface are at 300 K, without spin–orbit coupling. The plasma frequency is Drude's, unscreened. All electrons are taken to have one mean free path λ, which isn't calculated. Correlations that make electrons heavier are left out."], "structure": {"cell": {"a": 4.155, "b": 11.77, "c": 6.906}, "sites": [["Y", "4d", 0, 0.2058, 0], ["Sc", "2a", 0, 0, 0.3861], ["Rh", "2a", 0, 0, 0.7783], ["Ga", "2b", 0.5, 0, 0.0227], ["Ga", "4e", 0.5, 0.1168, 0.6718], ["Ge", "4e", 0.5, 0.1601, 0.2929]], "relaxed_in": "r²SCAN", "starting_structure": "a calculated one from the Open Quantum Materials Database"}, "values": {"plasma_frequency_eV": 2.78, "rms_fermi_velocity_1e5_m_per_s": 4.8, "resistivity_times_mean_free_path_1e-16_ohm_m2": 31.5, "lowest_plasma_frequency_eV": 2.58, "highest_plasma_frequency_eV": 3.08, "resistivity_times_mean_free_path_along_best_axis_1e-16_ohm_m2": 23.6, "resistivity_times_mean_free_path_along_worst_axis_1e-16_ohm_m2": 38.2}, "ground_state": {"method": "r²SCAN", "program": "dft", "energy_above_hull_meV_per_atom": 4, "magnetic_order": "none"}, "notes_on_the_results": {"notes": ["The plasma frequency is 3.08 eV along a, 2.66 along c and 2.58 along b, with a root mean square of 2.78. On their own k-mesh, these sums have 0.24 states per eV and atom at the Fermi level.", "The resistivity times λ is 23.6 × 10⁻¹⁶ Ω m² along a, 37.7 along b and 38.2 along c, with a harmonic mean of 31.5."]}, "run_times": {"this_property": ["r²SCAN single point with band energies (9 atoms, 288 k-points, bands at 80 k-points): 31 s on 4 vCPUs (AMD EPYC).", "r²SCAN single point with band energies, 2 runs (9 atoms, 288 k-points): 14 s (bands at 217 k-points) and 20 s (bands at 320 k-points) on 16 vCPUs (AMD EPYC).", "BoltzTraP2, band interpolation and Boltzmann transport, 2 runs (9 atoms, 5 bands): 3 s (80 irreducible k-points) and 3 s (217 irreducible k-points) on 4 vCPUs (AMD EPYC).", "Together these used 12 vCPU-minutes."]}}